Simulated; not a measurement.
{"formula": "LiLa3B2O8", "space_group": "P-3m1", "property": "Bader charges", "method": {"name": "r²SCAN, with Bader's analysis of the density", "program": "our DFT code", "known_error": "In our tests on over 100 crystals, our DFT code's and VASP's mean charges of an element differed by 0.01 e in the median, and by about 0.3 e at most, in perchlorates, where our DFT code's match a calculation with all the electrons."}, "notes": ["Sites are numbered by element in the order of the structure's list, and are given only where an element's atoms differ by 0.05 e or more.", "A Bader charge is not an oxidation state: in a salt it's usually smaller, and in an alloy it also counts how the atoms share the space.", "Our own script averages the atoms' charges, and gives any maximum of the density on a bond between two like atoms of a non-metal or metalloid to those atoms.", "The remaining notes are on the crystal's structure and ground state.", "The gap in r²SCAN is typically 20 to 30% too narrow, by our tests."], "structure": {"cell": {"a": 5.194, "c": 6.61}, "sites": [["Li", "1a", 0, 0, 0], ["La", "1b", 0, 0, 0.5], ["La", "2d", "1/3", "2/3", 0.1574], ["B", "2d", "1/3", "2/3", 0.7172], ["O", "2d", "1/3", "2/3", 0.4984], ["O", "6i", 0.1794, 0.8206, 0.8027]], "relaxed_in": "r²SCAN", "starting_structure": "a calculated one from the Alexandria database"}, "values": {"mean_charges_e": {"Li": 0.9, "La": 2.16, "B": 2.41, "O": -1.52}, "charges_of_unlike_sites_e": {"La1": 2.21, "La2": 2.13}, "mean_basin_volumes_Å3": {"Li": 2.8, "La": 17.2, "B": 1.2, "O": 12.2}}, "ground_state": {"method": "r²SCAN", "program": "our DFT code", "energy_above_hull_meV_per_atom": 12, "magnetic_order": "none"}, "run_times": {"this_property": ["Our DFT code, r²SCAN single point with Bader charges (14 atoms, 288 k-points): 38 s on 4 vCPUs (Intel Xeon)."]}}